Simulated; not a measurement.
{"formula": "Sr2Ca2As2O", "space_group": "I4/mmm", "property": "band gap under pressure", "method": {"name": "r²SCAN+rVV10, from cells of slightly less and more volume with the shape and atoms relaxed, at 0 K", "program": "dft", "known_error": "In our tests of r²SCAN on nine mostly stiff crystals without moments, the gap's dE/d ln V was on average 1.0 eV from the measured one and its dE/dP 7 meV per GPa, though a soft crystal's error per GPa can be many times that."}, "notes": ["The remaining notes are on the crystal's structure and ground state.", "The gap in r²SCAN+rVV10 is typically 20 to 30% too narrow, by our tests."], "values": {"gap_slope_with_pressure_meV_per_GPa": -26.0, "gap_slope_with_log_volume_eV": 1.53, "least_direct_gap_slope_with_log_volume_eV": 1.86, "hydrostatic_bulk_modulus_GPa": 58.9}, "structure": {"cell": {"a": 4.6, "c": 16.058}, "sites": [["Sr", "4e", 0, 0, 0.1702], ["Ca", "4c", 0, 0.5, 0], ["As", "4e", 0, 0, 0.3682], ["O", "2a", 0, 0, 0]], "relaxed_in": "r²SCAN+rVV10", "starting_structure": "a calculated one, made by putting other elements into a structure from the Materials Project or the Crystallography Open Database and relaxing it with the learned potential PET-OMat"}, "ground_state": {"method": "r²SCAN+rVV10", "program": "dft", "energy_above_hull_meV_per_atom": 0, "band_gap_eV": 1.43, "magnetic_order": "none"}, "notes_on_the_results": {"notes": ["With 2% less and more volume (steps of 0.02 in ln V), and the shape and atoms relaxed, the pressure changes by +1.23 and −1.13 GPa, which is a bulk modulus of 58.9 GPa. Each 1% of volume changes a by 0.31% and c by 0.38%.", "The r²SCAN+rVV10 gap changes by −31 meV when squeezed and by +30 meV when stretched, so dE/d ln V is 1.53 eV and dE/dP is −26.0 meV per GPa.", "The least direct gap changes by −38 meV when squeezed and by +36 meV when stretched, so its dE/d ln V is 1.86 eV and its dE/dP is −31.6 meV per GPa."]}, "run_times": {"this_property": ["r²SCAN+rVV10 relaxation in a fixed cell, 5 runs (7 atoms, 243 k-points): from 7 s (3 steps) to 9 s (4 steps) on 16 vCPUs (AMD EPYC), summing to 39 s.", "r²SCAN+rVV10 single point with band energies, 3 runs (7 atoms, 75 k-points): from 9 s (bands at 40 k-points) to 9 s (bands at 30 k-points) on 4 vCPUs (AMD EPYC), summing to 27 s.", "Together these used 12 vCPU-minutes."]}}